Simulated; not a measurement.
{"formula": "Mg2RuH4", "space_group": "Cmcm", "property": "band gap", "method": {"name": "HSE06, without phonons or spin–orbit coupling, but for the values that name the coupling", "program": "dft"}, "notes": ["HSE06's band edges were sought on its k-mesh, at points where the ground state's bands lie at or near their edges, and where its own levels pointed to a narrower gap. So a place that symmetry doesn't fix is usually taken from those bands, and is only rough.", "Coordinates of k are in the reciprocal axes of the conventional cell."], "values": {"band_gap_eV": 1.63, "gap_type": "indirect", "valence_top_at": "zone-boundary point k = (0, 1, 0)", "conduction_bottom_at": "near k = (0, 1, 0.42)", "least_direct_gap_eV": 2.96, "least_direct_gap_at": "near k = (0, 0.75, 0.12)", "band_gap_with_spin_orbit_eV": 1.63}, "structure": {"cell": {"a": 6.973, "b": 8.359, "c": 4.79}, "sites": [["Mg", "8g", 0.2095, 0.1413, 0.25], ["Ru", "4c", 0, 0.8677, 0.25], ["H", "8f", 0, 0.2785, 0.5155], ["H", "8g", 0.2405, 0.8875, 0.25]], "relaxed_in": "r²SCAN", "starting_structure": "a measured one, of the deuterated compound, from the Crystallography Open Database"}, "ground_state": {"method": "r²SCAN", "program": "dft", "energy_above_hull_meV_per_atom": 0, "band_gap_eV": 1.15, "magnetic_order": "none"}, "notes_on_the_results": {"notes": ["Spin–orbit coupling doesn't change the gap in r²SCAN on this structure, and so is taken not to change HSE06's."], "on_the_method": {"known_error": "In our tests on 13 compounds of Ru, Rh or Os without moments, to which it gave under 2.3 eV, HSE06's gap was always wider than the measured one, by 0.35 eV on average."}}, "run_times": {"this_property": ["HSE06 single point with band energies (14 atoms, 128 k-points, bands at 3 k-points): 30 s on 16 vCPUs (Intel Xeon).", "r²SCAN+SOC single point with band energies (14 atoms, 72 k-points, with a search for the band edges over many further k-points): 8 s on 16 vCPUs (AMD EPYC).", "Together these used 10 vCPU-minutes.", "Of these, the runs added for a study of the band edges with spin–orbit coupling (methods run: r²SCAN+SOC) used 2.1 vCPU-minutes.", "A calculation may also rest on runs that weren't added for it."]}}